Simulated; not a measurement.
{"formula": "CsCu2I3", "space_group": "Cmcm", "property": "the gap in a hybrid made for molecules, with unscreened exchange at long range", "method": {"name": "a long-range corrected hybrid, starting from the crystal as relaxed in r²SCAN+rVV10", "program": "dft", "settings": {"hybrid": "CAM-B3LYP"}, "run_in": "CAM-B3LYP", "as_run": ["The DFT code calculated the crystal as relaxed in r²SCAN+rVV10, with no atom moved, in CAM-B3LYP, which has 19% exact exchange at short range and 65% at long range, with parameters fitted to molecules."], "in_general": "CAM-B3LYP (Yanai et al., 2004) and LC-ωPBE (Vydrov and Scuseria, 2006) lack a crystal's screening. Spin–orbit coupling and zero-point motion are left out. Allowing for those, in our tests CAM-B3LYP's gaps were 1 to 3 eV too wide in semiconductors and main-group oxides, and LC-ωPBE's 4 to 5, reaching 5 and 7 with partly filled d shells. CAM-B3LYP was within about 1 eV in alkali halides and alkaline-earth fluorides. The DFT code gives the levels and the moments. Our own scripts find the band edges, taking levels between the k-mesh's points from a like hybrid of shorter range.", "caveats": ["Spin–orbit coupling, which is left out, may narrow this gap. In our tests on 207 iodides, pooled over methods from PBE and r²SCAN to hybrids and G₀W₀, it took 0.2 eV off the gap in the median, and up to 0.5."]}, "notes": ["The DFT code calculated the crystal as relaxed in r²SCAN+rVV10, with no atom moved, in CAM-B3LYP, which has 19% exact exchange at short range and 65% at long range, with parameters fitted to molecules."], "structure": {"cell": {"a": 10.077, "b": 13.066, "c": 6.178}, "sites": [["Cs", "4c", 0, 0.1625, 0.25], ["Cu", "8e", 0.3709, 0, 0], ["I", "4c", 0, 0.63, 0.25], ["I", "8g", 0.2219, 0.8846, 0.25]], "relaxed_in": "r²SCAN+rVV10", "starting_structure": "a measured one from the Crystallography Open Database"}, "values": {"band_gap_by_CAM-B3LYP_in_eV": 6.0}, "notes_on_the_results": {"notes": ["Band gap (CAM-B3LYP): 6.00 eV, direct, at Γ. Spin–orbit coupling, which is left out, may narrow this gap. In our tests on 207 iodides, pooled over methods from PBE and r²SCAN to hybrids and G₀W₀, it took 0.2 eV off the gap in the median, and up to 0.5. r²SCAN+rVV10's own gap is 2.35 eV, and direct."]}, "run_times": {"this_calculation": ["CAM-B3LYP single point (12 atoms, 36 k-points): 1.7 min on 16 vCPUs (AMD EPYC).", "The DFT code, double-range-separated hybrid single point with band energies (12 atoms, 36 k-points, bands at 2 k-points): 1.8 min on 16 vCPUs (AMD EPYC).", "Together these used 56 vCPU-minutes."]}}